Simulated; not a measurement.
{"formula": "RbNaS", "space_group": "P4/nmm", "property": "Seebeck coefficient against doping and temperature", "of": {"carriers": "electrons"}, "method": {"name": "Boltzmann equation at a constant relaxation time, on HSE06's bands with spin–orbit coupling, as our own script fitted them to its levels and r²SCAN's", "program": "The DFT code and BoltzTraP2 26.3.1", "known_error": "In our only tests with gaps over 1 eV in r²SCAN, on three oxides and TiCoSb, whose gaps reach 2.2 eV, it fell short of all 14 measured coefficients, typically by a third."}, "notes": ["BoltzTraP2 interpolated the bands from 82 k-points that symmetry leaves distinct, and misses further points near the edges by about 3 meV.", "Each mass is that of one parabolic band with as many electrons and the same conductivity or Seebeck coefficient.", "The values without an axis are for grains of all orientations side by side.", "While one sign of carrier conducts, the coefficient depends on how the relaxation time changes with energy, and not on its length. The second set of values has scattering in proportion to the density of states, which in doped crystals missed measurements by more, nearly always falling short, and sometimes had the wrong sign.", "The highest power factor is sought among the dopings of 10¹⁷ to 10²¹ per cm³ that give the coefficient the carriers' own sign, and leave the Fermi level within 0.5 eV of the gap.", "Doping only moves the Fermi level in the static crystal's bands, which is crude at 10²¹ per cm³. Phonon drag and polarons are left out, and whether the crystal can be so doped or so heated isn't calculated.", "The remaining notes are on the crystal's structure and ground state.", "The gap in r²SCAN+rVV10 is typically 20 to 30% too narrow, by our tests."], "caution": "Some of these results are doubtful; see the notes after them.", "structure": {"origin_choice": 2, "cell": {"a": 4.664, "c": 7.508}, "sites": [["Rb", "2c", 0.25, 0.25, 0.3509], ["Na", "2a", 0.75, 0.25, 0], ["S", "2c", 0.25, 0.25, 0.7943]], "relaxed_in": "r²SCAN+rVV10", "starting_structure": "a measured one from the Crystallography Open Database"}, "values": {"net_doping_per_cm3": [1e+18, 1e+19, 1e+20, 1e+21], "seebeck_coefficient_microvolt_per_K": {"300 K": [-337, -155, -43, null], "600 K": [-427, -235, -82, null], "900 K": [-481, -286, -116, null]}, "seebeck_coefficient_with_scattering_by_density_of_states_microvolt_per_K": {"300 K": [-288, -116, -24, null], "600 K": [-377, -189, -50, null], "900 K": [-429, -236, -75, null]}, "seebeck_coefficient_by_axis_microvolt_per_K": {"a": {"300 K": [-337, -154, -43, null], "600 K": [-427, -235, -82, null], "900 K": [-481, -286, -116, null]}, "c": {"300 K": [-338, -155, -43, null], "600 K": [-428, -236, -83, null], "900 K": [-482, -287, -117, null]}}, "conductivity_over_relaxation_time_1e18_per_ohm_m_s": {"300 K": [0.093, 0.92, 8.4, null], "600 K": [0.09, 0.89, 8.3, null], "900 K": [0.087, 0.86, 8.1, null]}, "conductivity_over_relaxation_time_by_axis_1e18_per_ohm_m_s": {"a": {"300 K": [0.092, 0.91, 8.2, null], "600 K": [0.088, 0.87, 8.1, null], "900 K": [0.085, 0.84, 7.9, null]}, "c": {"300 K": [0.096, 0.95, 8.8, null], "600 K": [0.093, 0.93, 8.7, null], "900 K": [0.09, 0.9, 8.5, null]}}, "fermi_level_above_the_conduction_band_bottom_eV": {"300 K": [-0.03, 0.04, 0.25, null], "600 K": [-0.13, 0.01, 0.24, null], "900 K": [-0.24, -0.05, 0.22, null]}, "conductivity_mass_in_electron_masses": {"300 K": [0.3, 0.31, 0.34, null], "600 K": [0.31, 0.32, 0.34, null], "900 K": [0.32, 0.33, 0.35, null]}, "seebeck_mass_in_electron_masses": {"300 K": [0.29, 0.3, 0.31, null], "600 K": [0.3, 0.3, 0.31, null], "900 K": [0.3, 0.3, 0.31, null]}, "highest_power_factor_over_relaxation_time_1e10_W_per_m_K2_s": {"300 K": 2.2, "600 K": 6.2, "900 K": 11}, "doping_at_that_power_factor_per_cm3": {"300 K": 1e+19, "600 K": 4e+19, "900 K": 7e+19}, "seebeck_coefficient_at_that_power_factor_microvolt_per_K": {"300 K": -129, "600 K": -132, "900 K": -136}, "gap_of_these_bands_eV": 3.43}, "ground_state": {"method": "r²SCAN+rVV10", "program": "dft", "energy_above_hull_meV_per_atom": 0, "magnetic_order": "none"}, "notes_on_the_results": {"notes": ["The bands are r²SCAN's, corrected by a fit to HSE06's own levels at 58 k-points. Near the edges the fit misses a point that is left out of it by about 1 meV, on average.", "The bands have a gap of 3.43 eV, against a gap of 3.02 eV in r²SCAN with spin–orbit coupling.", "Within 0.3 eV of their bottom, the conduction bands have minima at Γ (one valley).", "A null Seebeck coefficient at one doping is where the Fermi level would lie over 0.5 eV beyond the gap, which wasn't calculated.", "The remaining notes are on the crystal's structure and ground state.", "Learned potentials relaxed some other structures of this formula and put them higher, and DFT didn't calculate them, so one may still be lower."]}, "run_times": {"this_property": ["r²SCAN single point, 2 runs (6 atoms): 6 s (75 k-points) and 9 s (256 k-points) on 4 vCPUs (AMD EPYC).", "r²SCAN single point with band energies, 3 runs (6 atoms, 75 k-points): from 4 s (bands at 5 k-points) to 10 s (bands at 63 k-points) on 4 vCPUs (AMD EPYC), summing to 22 s.", "r²SCAN+SOC single point with band energies, 2 runs (6 atoms, 75 k-points): 6 s (bands at 39 k-points) and 9 s (bands at 52 k-points) on 16 vCPUs (Intel Xeon).", "r²SCAN+SOC single point with band energies, 2 runs (6 atoms, 75 k-points): 11 s (bands at 10 k-points) and 13 s (bands at 19 k-points) on 4 vCPUs (Intel Xeon).", "Gaussian-process model of a hybrid's correction to the bands, 3 runs: 1 to 2 s each on 4 vCPUs (AMD EPYC), summing to 4 s.", "HSE06+SOC single point with band energies, 2 runs (6 atoms, 32 k-points, light settings): 81 s (bands at 20 k-points) and 1.7 min (bands at 28 k-points) on 16 vCPUs (Intel Xeon).", "BoltzTraP2, band interpolation and Boltzmann transport (6 atoms, 7 bands, 82 irreducible k-points): 5 s on 4 vCPUs (AMD EPYC).", "BoltzTraP2, band interpolation and search for valleys (6 atoms, 7 bands, 82 irreducible k-points): 3 s on 4 vCPUs (AMD EPYC).", "Together these used 58 vCPU-minutes."]}}